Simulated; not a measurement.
{"formula": "Hf2FeAg", "space_group": "P4/mmm", "property": "Bader charges", "method": {"name": "r²SCAN, with Bader's analysis of the density", "program": "our DFT code", "known_error": "In our tests on over 100 crystals, our DFT code's and VASP's mean charges of an element differed by 0.01 e in the median, and by about 0.3 e at most, in perchlorates, where our DFT code's match a calculation with all the electrons."}, "notes": ["A Bader charge is not an oxidation state: in a salt it's usually smaller, and in an alloy it also counts how the atoms share the space.", "Our own script averages the atoms' charges, and gives any maximum of the density on a bond between two like atoms of a non-metal or metalloid to those atoms.", "Electrons between the atoms, as in an electride, count as an atom's unless the density has a maximum there.", "The values leave out spin–orbit coupling.", "The remaining notes are on the crystal's structure and ground state.", "r²SCAN puts the magnetic metals Cr, Fe and Co too low in energy beside many of their compounds, so one that has been made can seem unstable, most of all where that element is among its competing phases.", "r²SCAN can give a metal moments that are too large, or that the real one lacks, and can choose the wrong order."], "structure": {"cell": {"a": 3.193, "c": 6.977}, "sites": [["Hf", "2g", 0, 0, 0.2196], ["Fe", "1c", 0.5, 0.5, 0], ["Ag", "1d", 0.5, 0.5, 0.5]], "relaxed_in": "r²SCAN", "starting_structure": "a calculated one from the Alexandria database"}, "values": {"mean_charges_e": {"Hf": 1.25, "Fe": -1.34, "Ag": -1.16}, "mean_basin_volumes_Å3": {"Hf": 15.4, "Fe": 17.8, "Ag": 22.6}}, "ground_state": {"method": "r²SCAN", "program": "our DFT code", "energy_above_hull_meV_per_atom": 100, "magnetic_order": "antiferromagnetic"}, "run_times": {"this_property": ["Our DFT code, r²SCAN single point with Bader charges (8 atoms, 1,800 k-points, spin-polarised): 26 s on 16 vCPUs (AMD EPYC)."]}}